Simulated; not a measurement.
{"material": "Cd(0001) on V-ended V₂AlC(0001) (211 MAX structure)", "family": "metal films on conducting carbides and nitrides", "design": {"metal": "Cd(0001)", "substrate": "V2AlC(0001):V"}, "interface": "Cd(0001) on V-ended V₂AlC(0001) (211 MAX structure)", "metal_structure": "hcp", "model": "A clean film on a clean face, at 0 K. It is strained to a common cell with at least six of its atoms to a layer, and never to a smaller one or a multiple of that, even where the two lattices match, so it usually meets the face at many different sites. The work of adhesion is the work to part them, or twice the metal's surface energy if that is less. The contact angle follows from it by the Young–Dupré equation.", "method": "r²SCAN+rVV10 with PAW at 450 eV, in the DFT code. The learned potential PET-MAD searched for the face's reconstruction and the film's placing, and DFT relaxed the lowest that it found, with the ceramic's lower half held and the film's outer layers rigid. There is no dipole correction. Each material's crystal and surface energy, and an insulator's band edges, were calculated once beforehand, and aren't among this design's timed runs.", "check_against_measurements": {"summary": "The work of adhesion was compared with published wetting, mostly read at second hand (Samsonov 1980, Xiao 1996, Nicholas 1998, Frage 2002, and others). Nearly all is of liquid drops, whose works were divided by 0.78, the median ratio of the liquids' measured tensions to the calculated surface energies. Only six pairs on these crystals were scored, too few for a verdict. Changes between Ag, Cu, Co and Ni on TiN were 0.89 J/m² off, against 1.68 for predicting none. The one change of substrate was 2.7 J/m² off, against a single doubtful angle for Co on ZrN, so the least change is supported only for a change of metal. On TiN and TiC, Ag, Cu, Co and Sn came out 0.5 to 1.2 J/m² too high. Pairs that reacted in the laboratory or were disputed were left out, though some are allowed here, such as Co on TiC. The angle was not scored, and the height is unchecked. Those six are all on the rock salt structure. Two that were found later, Cu on Mo₂C and Ag on Ti₂SnC, were missed by 0.1 and 0.2 J/m². The second was calculated to wet fully, so its value is just twice silver's surface energy. The other structures are unchecked, as are films of Sb, Bi and compounds.", "properties": {"work of adhesion": {"bar": "missed, with an error in a change of 1.30 J/m² where at most 0.45 was allowed, on 4 independent changes where 8 were needed", "least_change_taken_as_resolved": "1.5 J/m²"}}}, "known_limit": "The work to part is the strained film's, while the metal's surface energy is the unstrained one. The contact angle, the cap on the work of adhesion and any interface energy therefore mix the two, and may be biased where the strain changes the film's area by over 5%, as it does in this cell. The size of that bias wasn't calculated.", "warnings": ["This face's ending names its highest atoms, or an ionic crystal's highest cation, which needn't make up its whole outer plane."], "work_of_adhesion_J_per_m2": 0.92, "work_to_part_J_per_m2": 2.58, "work_to_part_before_sides_relax_J_per_m2": 2.9, "work_to_part_by_PET_MAD_J_per_m2": 2.43, "given_back_as_sides_relax_J_per_m2": {"film": 0.26, "ceramic": 0.07}, "contact_angle_degrees": 0, "metal_surface_energy_J_per_m2": 0.46, "ceramic_surface_energy_mean_of_both_faces_J_per_m2": 2.72, "first_layer_above_highest_ceramic_atom_angstrom": 2.45, "first_layer_to_nearest_ceramic_atom": {"Cd–Al": {"least_angstrom": 6.89, "mean_angstrom": 7.03, "film_atoms": 7, "film_atoms_near_the_least": 6, "near_means_within_angstrom": 0.35}, "Cd–V": {"least_angstrom": 2.72, "mean_angstrom": 2.82, "film_atoms": 7, "film_atoms_near_the_least": 6, "near_means_within_angstrom": 0.35}, "Cd–C": {"least_angstrom": 3.59, "mean_angstrom": 3.79, "film_atoms": 7, "film_atoms_near_the_least": 6, "near_means_within_angstrom": 0.35}}, "in_the_top_angstrom_of_a_cell_of_the_bare_face": "1 V", "area_angstrom2": 50.3, "film_principal_strains": [-0.0299, -0.0299], "angle_as_laid_between_film_shortest_in_plane_bond_and_face_shortest_repeat_degrees": 21.8, "k_mesh": [4, 4, 1], "crystals": ["V₂AlC is indexed in P63/mmc, with a = 2.880 Å, c = 13.098 Å, as DFT relaxed it. It started from the Materials Project's entry mp-1025497, which PET-MAD relaxed first."], "structure_relaxed_by_PET_MAD": {"cell_angstrom": [[-5.76, -4.988, 0.0], [1.44, -7.482, 0.0], [0.0, 0.0, 33.524]], "elements": ["Al", "Al", "Al", "Al", "Al", "Al", "Al", "V", "V", "V", "V", "V", "V", "V", "C", "C", "C", "C", "C", "C", "C", "V", "V", "V", "V", "V", "V", "V", "Al", "Al", "Al", "Al", "Al", "Al", "Al", "V", "V", "V", "V", "V", "V", "V", "C", "C", "C", "C", "C", "C", "C", "V", "V", "V", "V", "V", "V", "V", "Cd", "Cd", "Cd", "Cd", "Cd", "Cd", "Cd", "Cd", "Cd", "Cd", "Cd", "Cd", "Cd", "Cd", "Cd", "Cd", "Cd", "Cd", "Cd", "Cd", "Cd", "Cd", "Cd", "Cd", "Cd", "Cd", "Cd", "Cd"], "positions_angstrom": [[-2.879, -8.315, 5.5], [-4.319, -5.821, 5.5], [-1.439, -5.821, 5.5], [-2.879, -3.327, 5.5], [0.001, -3.327, 5.5], [0.001, -8.315, 5.5], [-4.319, -10.809, 5.5], [-1.44, -9.145, 7.651], [-2.88, -6.651, 7.651], [-0.0, -6.651, 7.651], [-1.44, -4.157, 7.651], [-4.32, -9.145, 7.651], [-0.0, -1.663, 7.651], [-4.32, -4.157, 7.651], [-2.88, -9.977, 8.779], [-4.32, -7.482, 8.779], [-1.44, -7.482, 8.779], [-2.88, -4.988, 8.779], [-0.0, -4.988, 8.779], [-1.44, -2.494, 8.779], [-0.0, -0.0, 8.779], [-2.88, -8.314, 9.905], [-4.32, -5.82, 9.905], [-1.44, -5.82, 9.905], [-2.88, -3.326, 9.905], [0.0, -3.326, 9.905], [0.0, -8.314, 9.905], [-4.32, -10.808, 9.905], [-1.435, -9.155, 12.073], [-2.878, -6.644, 12.073], [-0.007, -6.654, 12.079], [-1.442, -4.158, 12.075], [-4.331, -9.148, 12.073], [0.002, -1.669, 12.078], [-4.32, -4.154, 12.079], [-2.88, -8.318, 14.227], [-4.316, -5.81, 14.247], [-1.443, -5.798, 14.274], [-2.855, -3.342, 14.274], [-0.021, -3.346, 14.274], [0.012, -8.33, 14.247], [-4.336, -10.817, 14.247], [-2.858, -9.97, 15.35], [-4.322, -7.513, 15.352], [-1.462, -7.474, 15.352], [-2.878, -4.978, 15.44], [-0.015, -4.999, 15.441], [-1.428, -2.509, 15.44], [-0.0, -0.004, 15.395], [-1.419, -9.097, 16.476], [-2.939, -6.664, 16.476], [-0.033, -6.705, 16.489], [-1.44, -4.162, 16.614], [-4.284, -9.198, 16.476], [0.057, -1.671, 16.492], [-4.344, -4.11, 16.491], [-8.029, -14.96, 18.952], [-2.618, -12.794, 18.955], [-5.449, -13.795, 18.956], [-3.186, -15.509, 18.948], [-5.772, -16.645, 20.056], [-4.899, -10.843, 18.952], [-6.078, -19.438, 18.947], [-4.023, -9.594, 21.69], [-4.349, -12.478, 21.663], [-7.011, -13.628, 21.676], [-4.693, -15.247, 22.56], [-7.55, -16.363, 22.561], [-5.147, -18.288, 22.57], [-2.02, -14.204, 21.687], [-8.1, -14.84, 25.238], [-2.751, -12.702, 25.238], [-5.425, -13.771, 25.238], [-3.162, -15.553, 25.238], [-5.837, -16.622, 25.238], [-5.014, -10.921, 25.238], [-6.248, -19.472, 25.238], [-3.985, -9.614, 28.024], [-4.397, -12.465, 28.024], [-7.071, -13.534, 28.024], [-4.808, -15.315, 28.024], [-7.482, -16.384, 28.024], [-5.22, -18.166, 28.024], [-2.134, -14.246, 28.024]]}, "structure_relaxed_by_DFT": {"cell_angstrom": [[-5.76, -4.988, 0.0], [1.44, -7.482, 0.0], [0.0, 0.0, 33.524]], "elements": ["Al", "Al", "Al", "Al", "Al", "Al", "Al", "V", "V", "V", "V", "V", "V", "V", "C", "C", "C", "C", "C", "C", "C", "V", "V", "V", "V", "V", "V", "V", "Al", "Al", "Al", "Al", "Al", "Al", "Al", "V", "V", "V", "V", "V", "V", "V", "C", "C", "C", "C", "C", "C", "C", "V", "V", "V", "V", "V", "V", "V", "Cd", "Cd", "Cd", "Cd", "Cd", "Cd", "Cd", "Cd", "Cd", "Cd", "Cd", "Cd", "Cd", "Cd", "Cd", "Cd", "Cd", "Cd", "Cd", "Cd", "Cd", "Cd", "Cd", "Cd", "Cd", "Cd", "Cd", "Cd"], "positions_angstrom": [[-2.879, -8.315, 5.5], [-4.319, -5.821, 5.5], [-1.439, -5.821, 5.5], [-2.879, -3.327, 5.5], [0.001, -3.327, 5.5], [0.001, -8.315, 5.5], [-4.319, -10.809, 5.5], [-1.44, -9.145, 7.651], [-2.88, -6.651, 7.651], [-0.0, -6.651, 7.651], [-1.44, -4.157, 7.651], [-4.32, -9.145, 7.651], [-0.0, -1.663, 7.651], [-4.32, -4.157, 7.651], [-2.88, -9.977, 8.779], [-4.32, -7.482, 8.779], [-1.44, -7.482, 8.779], [-2.88, -4.988, 8.779], [-0.0, -4.988, 8.779], [-1.44, -2.494, 8.779], [-0.0, -0.0, 8.779], [-2.88, -8.314, 9.905], [-4.32, -5.82, 9.905], [-1.44, -5.82, 9.905], [-2.88, -3.326, 9.905], [0.0, -3.326, 9.905], [0.0, -8.314, 9.905], [-4.32, -10.808, 9.905], [-1.434, -9.154, 12.052], [-2.876, -6.638, 12.052], [-0.008, -6.651, 12.058], [-1.441, -4.156, 12.054], [-4.334, -9.145, 12.052], [0.002, -1.667, 12.058], [-4.319, -4.15, 12.058], [-2.884, -8.312, 14.184], [-4.321, -5.809, 14.214], [-1.448, -5.794, 14.237], [-2.86, -3.335, 14.236], [-0.025, -3.34, 14.236], [0.003, -8.322, 14.214], [-4.335, -10.81, 14.213], [-2.863, -9.964, 15.306], [-4.326, -7.506, 15.308], [-1.466, -7.468, 15.308], [-2.881, -4.974, 15.406], [-0.018, -4.991, 15.405], [-1.435, -2.503, 15.406], [-0.005, 0.002, 15.372], [-1.441, -9.089, 16.403], [-2.937, -6.671, 16.404], [-0.044, -6.687, 16.421], [-1.444, -4.156, 16.551], [-4.28, -9.177, 16.404], [0.047, -1.676, 16.42], [-4.338, -4.103, 16.42], [-8.051, -14.962, 18.849], [-2.635, -12.8, 18.845], [-5.48, -13.787, 18.843], [-3.196, -15.491, 18.851], [-5.787, -16.625, 19.914], [-4.913, -10.817, 18.846], [-6.086, -19.429, 18.861], [-4.021, -9.591, 21.589], [-4.366, -12.476, 21.519], [-7.03, -13.626, 21.587], [-4.7, -15.239, 22.433], [-7.561, -16.379, 22.425], [-5.15, -18.283, 22.435], [-2.037, -14.219, 21.592], [-8.07, -14.842, 25.082], [-2.722, -12.704, 25.082], [-5.396, -13.773, 25.082], [-3.133, -15.554, 25.082], [-5.808, -16.623, 25.082], [-4.985, -10.922, 25.082], [-6.219, -19.474, 25.082], [-3.956, -9.616, 27.868], [-4.368, -12.466, 27.868], [-7.042, -13.535, 27.868], [-4.779, -15.317, 27.868], [-7.453, -16.386, 27.868], [-5.19, -18.167, 27.868], [-2.105, -14.248, 27.868]]}, "work_of_adhesion_is_capped": "The calculated work to part is larger than the metal's own work of cohesion, so the work of adhesion is the latter. The work to part is the interface's, and a margin of under about 0.1 J/m² doesn't settle which would break first.", "run_times": ["search of a film's placings with PET-MAD (84 atoms): 56 s on 16 vCPUs (AMD EPYC).", "r²SCAN+rVV10 relaxation of a slab, 5 runs (28 to 84 atoms): 39 to 270 s each on 16 vCPUs (AMD EPYC, Intel Xeon)."]}